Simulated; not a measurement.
{"formula": "C16H16Br2O4S2", "space_group": "C2/c", "property": "electric field gradients and quadrupole couplings", "method": {"name": "r²SCAN+rVV10", "program": "dft", "known_error": "In our tests on 74 crystals, 83 quadrupole couplings of various elements lay typically 10% from the measured ones, and within 25% four times in five, though small ones can be far off."}, "notes": ["The gradients are for atoms at rest. Vzz is the tensor's principal value of largest size. A coupling is the size of eQVzz/h, for the isotope's tabulated quadrupole moment Q (Stone, IAEA, INDC(NDS)-0833, 2021). A site's number counts its element's sites in the structure's order.", "Our tests had no ²H. Where water or a CH₃, NH₃ or NH₄ group turns, a measured coupling is an average, and can be far smaller.", "The remaining notes are on the crystal's structure and ground state.", "In a crystal of molecules, the gap in r²SCAN+rVV10 was typically 35 to 45% narrower than by G₀W₀ in our tests."], "caution": "Some of these results are doubtful; see the notes after them.", "values": {"sites": {"C1": {"Vzz_1e21_V_per_m2": 4.2, "asymmetry": 0.12}, "C2": {"Vzz_1e21_V_per_m2": 4.0, "asymmetry": 0.22}, "C3": {"Vzz_1e21_V_per_m2": 2.81, "asymmetry": 0.16}, "C4": {"Vzz_1e21_V_per_m2": -2.13, "asymmetry": 0.68}, "C5": {"Vzz_1e21_V_per_m2": -3.25, "asymmetry": 0.98}, "C6": {"Vzz_1e21_V_per_m2": 1.73, "asymmetry": 0.29}, "C7": {"Vzz_1e21_V_per_m2": 2.09, "asymmetry": 0.19}, "C8": {"Vzz_1e21_V_per_m2": -0.98, "asymmetry": 0.78}, "H1": {"Vzz_1e21_V_per_m2": 2.7, "asymmetry": 0.05, "isotope": "2H", "quadrupole_coupling_size_MHz": 0.187, "highest_NQR_line_MHz": 0.143}, "H2": {"Vzz_1e21_V_per_m2": 2.68, "asymmetry": 0.06, "isotope": "2H", "quadrupole_coupling_size_MHz": 0.185, "highest_NQR_line_MHz": 0.142}, "H3": {"Vzz_1e21_V_per_m2": 2.66, "asymmetry": 0.05, "isotope": "2H", "quadrupole_coupling_size_MHz": 0.184, "highest_NQR_line_MHz": 0.14}, "H4": {"Vzz_1e21_V_per_m2": 2.75, "asymmetry": 0.06, "isotope": "2H", "quadrupole_coupling_size_MHz": 0.19, "highest_NQR_line_MHz": 0.145}, "H5": {"Vzz_1e21_V_per_m2": 2.95, "asymmetry": 0.06, "isotope": "2H", "quadrupole_coupling_size_MHz": 0.204, "highest_NQR_line_MHz": 0.156}, "H6": {"Vzz_1e21_V_per_m2": 2.93, "asymmetry": 0.05, "isotope": "2H", "quadrupole_coupling_size_MHz": 0.202, "highest_NQR_line_MHz": 0.155}, "H7": {"Vzz_1e21_V_per_m2": 2.66, "asymmetry": 0.04, "isotope": "2H", "quadrupole_coupling_size_MHz": 0.184, "highest_NQR_line_MHz": 0.14}, "H8": {"Vzz_1e21_V_per_m2": 2.78, "asymmetry": 0.04, "isotope": "2H", "quadrupole_coupling_size_MHz": 0.192, "highest_NQR_line_MHz": 0.146}, "O1": {"Vzz_1e21_V_per_m2": -19.4, "asymmetry": 0.9, "isotope": "17O", "quadrupole_coupling_size_MHz": 12.0, "highest_NQR_line_MHz": 3.23}, "O2": {"Vzz_1e21_V_per_m2": -18.6, "asymmetry": 0.86, "isotope": "17O", "quadrupole_coupling_size_MHz": 11.5, "highest_NQR_line_MHz": 3.11}, "S": {"Vzz_1e21_V_per_m2": 17.2, "asymmetry": 0.56, "isotope": "33S", "quadrupole_coupling_size_MHz": 28.8, "highest_NQR_line_MHz": 15.1}, "Br": {"Vzz_1e21_V_per_m2": 80.2, "asymmetry": 0.05, "Vzz_axis": "towards a neighbouring C", "isotope": "79Br", "quadrupole_coupling_size_MHz": 598, "highest_NQR_line_MHz": 299}}}, "structure": {"cell": {"a": 18.95, "b": 5.696, "c": 16.794, "beta": 112.11}, "sites": [["C", "8f", 0.0389, 0.048, 0.3832], ["C", "8f", 0.0609, 0.1747, 0.9369], ["C", "8f", 0.1368, 0.306, 0.7026], ["C", "8f", 0.1545, 0.127, 0.5779], ["C", "8f", 0.1589, 0.0756, 0.4914], ["C", "8f", 0.1706, 0.09, 0.7218], ["C", "8f", 0.1809, 0.011, 0.1498], ["C", "8f", 0.2366, 0.1245, 0.4886], ["H", "8f", 0.0148, 0.1246, 0.1197], ["H", "8f", 0.0367, 0.0183, 0.3179], ["H", "8f", 0.0397, 0.1738, 0.9892], ["H", "8f", 0.0439, 0.3366, 0.9002], ["H", "8f", 0.1866, 0.007, 0.784], ["H", "8f", 0.2066, 0.1809, 0.1507], ["H", "8f", 0.2231, 0.4995, 0.468], ["H", "8f", 0.2321, 0.0823, 0.4233], ["O", "8f", 0.1006, 0.2071, 0.4263], ["O", "8f", 0.142, 0.1628, 0.9706], ["S", "8f", 0.1172, 0.3861, 0.5978], ["Br", "8f", 0.1132, 0.5039, 0.7782]], "relaxed_in": "r²SCAN+rVV10", "starting_structure": "a measured one from the Crystallography Open Database"}, "ground_state": {"method": "r²SCAN+rVV10", "program": "dft", "energy_above_hull_meV_per_atom": 267, "magnetic_order": "none"}, "notes_on_the_results": {"notes": ["Among the atoms of Br, Vzz lies along 2 different directions.", "By Löwdin's projections, Br's p orbital along the axis of Vzz holds 1.15 electrons, and the two across it 1.94 each on average. These counts move charge from anions to cations, so they compare only between sites with like neighbours, and to about 0.03 electron. In our tests such counts followed large changes of a gradient, but not always those of about 10%.", "Where the asymmetry is near 1, Vzz's sign and axis say little."]}, "run_times": {"this_property": ["r²SCAN+rVV10 single point with electric field gradients (80 atoms, 54 k-points): 50 s on 16 vCPUs (Intel Xeon).", "r²SCAN+rVV10 single point (80 atoms, 54 k-points): 33 s on 16 vCPUs (AMD EPYC).", "Together these used 22 vCPU-minutes."]}}